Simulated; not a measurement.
{"formula": "Ba2YGaTe5", "space_group": "Cmc2_1", "property": "point defect", "of": {"defect": "F on Te's site", "site": ["Te", "4a", 0, 0.3518, 0.6795]}, "method": {"name": "HSE06 supercell at one k-point, with the atoms held where r²SCAN+rVV10 left them after a search in PBEsol, and corrected for its size", "program": "VASP 6.6.1, with our DFT code for the band gap and the permittivities, and pydefect 0.10.1 for the correction", "known_error": "Twenty donors' levels were 0.13 eV from measured ones on average, but the eight deeper than 0.1 eV were 0.3 off and the worst 1.2."}, "notes": ["Only the nearest neighbours are listed, so longer bonds may be left out.", "A shallow level's depth isn't the hybrid's own, since the model takes its mass and permittivity from the study in r²SCAN.", "The remaining notes are on the crystal's structure and ground state.", "Without spin–orbit coupling, a narrow gap in r²SCAN+rVV10 of a compound of Sb, Te, Hg or Tl can be too wide as well as too narrow.", "With spin–orbit coupling a gap in r²SCAN+rVV10 is usually too narrow, so it needn't be nearer the real one than the gap without."], "caution": "Some of these results are doubtful; see the notes after them.", "values": {"host_band_gap_eV": 1.08, "stable_charges": [1, 0], "transition_levels": [{"charges": "+1/0", "above_valence_band_eV": 1.06, "below_conduction_band_eV": 0.02, "kind": "shallow donor"}]}, "structure": {"cell": {"a": 4.467, "b": 20.16, "c": 14.149}, "sites": [["Ba", "4a", 0, 0.1215, 0], ["Ba", "4a", 0, 0.1268, 0.3612], ["Y", "4a", 0, 0.204, 0.6625], ["Ga", "4a", 0, 0.4405, 0.2609], ["Te", "4a", 0, 0.0439, 0.653], ["Te", "4a", 0, 0.2969, 0.0175], ["Te", "4a", 0, 0.3126, 0.3168], ["Te", "4a", 0, 0.3518, 0.6795], ["Te", "4a", 0, 0.4984, 0.9207]], "relaxed_in": "r²SCAN+rVV10", "starting_structure": "a measured one from the Crystallography Open Database"}, "ground_state": {"method": "r²SCAN+rVV10", "program": "our DFT code", "energy_above_hull_meV_per_atom": 0, "magnetic_order": "none"}, "notes_on_the_results": {"notes": ["Charges from +1 to −1 were calculated, in a supercell of 54 atoms whose images lie 12.1 Å apart. There, at one mean-value k-point, away from Γ, VASP relaxed 13 defect structures with PBEsol, and then, with r²SCAN+rVV10, the best at each charge that the defect held. A relaxation stops, often at its first step in the second functional, once it is predicted to gain under 4 meV more in the first or 8 meV in the second, and that gain is counted. One that runs out of steps may have up to 50 meV left. The size correction (after Kumagai and Oba) uses a static permittivity of 13.4 to 14.4 by axis. Of three sites it is on the one that is lowest at a charge of +1, by 0.31 and 0.55 eV in PBEsol. Its other charges were started only there, and on another site its levels may differ. Of the five sites that Te has, only three were calculated.", "VASP then ran HSE06 on two of the defect's structures and on the perfect cell, with the atoms held. Those are the states that were stable in r²SCAN or might become so, and the hybrid hasn't tested any other charge. The valence-band top is the perfect cell's highest level, moved by r²SCAN's step from its k-point to the true top, and the gap of 1.1 eV is HSE06's by our DFT code. These values leave out spin–orbit coupling, which narrows the ground state's gap by 0.23 eV.", "As the Fermi level rises through the gap, the defect's charge goes from +1 to 0. (+1/0) is shallow: no deeper state of its electron was found, and a hydrogen-like model with a calculated band mass of 0.23 free-electron masses binds it by roughly 0.016 eV. No negative state was found to be stable in the gap.", "Counting from the valence-band top, the study from r²SCAN+rVV10's energies, in the same gap, has (+1/0) shallow, about 0.016 eV from the conduction-band bottom by a hydrogen-like model.", "At a charge of +1, it has 1 Y at 2.10 Å and 2 Ba at 3.47 Å, where Te had 1 Y at 2.99 Å and 4 Ba at 3.43 Å (of which 2 Ba are now 3.78 Å away), and lies 0.8 Å off the site.", "In HSE06 some of the charge is in a band at a charge of 0, so that state is left out.", "At a charge of −1 the extra electrons spread widely from each of the search's usual starting structures that settled in PBEsol, whose conduction band lies too low. So four distorted starting structures were relaxed again at a k-point where that band lies 0.70 eV higher. None gave a settled structure with those electrons localised in the gap. A DX centre isn't ruled out.", "These further numbers aren't settled. A state at a charge of 0 isn't counted, since some of the charge is in a band. If it is counted, then by HSE06's own states, at +1 and 0, (+1/0) lies 0.00 eV below the conduction-band bottom. The energy of so spread an electron depends on the cell. At its one k-point, the perfect crystal's lowest empty level lies 0.29 eV above the conduction-band bottom, and the electron gains up to 0.07 eV by exchange with itself."]}, "run_times": {"this_property": ["Our DFT code, r²SCAN single point (18 atoms, 20 k-points): 29 s on 4 vCPUs (AMD EPYC).", "Our DFT code, r²SCAN single point (18 atoms, 81 k-points): 22 s on 16 vCPUs (AMD EPYC).", "Our DFT code, r²SCAN single point with band energies, 2 runs (18 atoms, 40 k-points): 23 s (bands at 16 k-points) and 54 s (bands at 66 k-points) on 16 vCPUs (AMD EPYC).", "Our DFT code, r²SCAN single point with band energies (18 atoms, 40 k-points, bands at 4 k-points): 37 s on 4 vCPUs (AMD EPYC 9R45).", "Our DFT code, HSE06 single point with band energies (18 atoms, 24 k-points, bands at 1 k-point): 4.0 min on 32 vCPUs (AMD EPYC).", "Our DFT code, r²SCAN DFPT Γ-point phonons, permittivity and Born charges with their ground state (18 atoms, 81 k-points, further k-points of its own for the field's response): 16 s on one H100 GPU.", "pydefect, finite-size charge corrections, 12 runs: 2 to 3 s each on 4 vCPUs (AMD EPYC), summing to 35 s.", "Its runs, timed or not, include those on the perfect crystal, and the semilocal search for the defect's structures."]}}